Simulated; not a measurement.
{"formula": "NbV2Co9", "space_group": "P4/mmm", "property": "magnetocrystalline anisotropy and orbital moments", "method": {"name": "r²SCAN with spin–orbit coupling, in the projected form, by second variation, summed by tetrahedra, without the spins' canting", "program": "dft", "known_error": "On 20 ferromagnetic metals in our tests, given their measured structures and orders, it had the measured easy direction for 16 and the anisotropy constant within a factor of two for 10, but another order can reverse its sign. r²SCAN has no unique form for spins that can tilt. On 60 random magnets with small cells, in the DFT code but with smearing, older PAW data and coarser k-meshes, the spin–orbit part in its multicollinear form, which we trust less, differed from the projected form's by a median of 21%, and had the other sign for 6."}, "notes": ["The anisotropy is for 0 K, and includes the dipolar energy. We haven't tested the orbital moments against measurements.", "The remaining notes are on the crystal's structure and ground state.", "r²SCAN puts the magnetic metals Cr, Fe and Co too low in energy beside many of their compounds, so one that has been made can seem unstable, most of all where that element is among its competing phases.", "r²SCAN can give a metal moments that are too large, or that the real one lacks, and can choose the wrong order."], "values": {"anisotropy_constant_MJ_per_m3": -0.45, "anisotropy_energy_meV_per_magnetic_atom": -0.035, "easy_plane_at_right_angles_to": "c", "direction_is_clear_of_the_k_point_error": true, "field_that_turns_it_out_of_the_plane_T": 2.4, "spin_magnetisation_T": 0.48, "orbital_moments_μB": {"spins along c": {"Nb": -0.004, "V": -0.016, "Co1": 0.031, "Co2": 0.049, "Co3": 0.047, "Co4": 0.034}, "spins along a": {"Nb": -0.007, "V": -0.014, "Co1": 0.031, "Co2": 0.052, "Co3": 0.06, "Co4": 0.037}}}, "structure": {"cell": {"a": 3.575, "c": 10.522}, "sites": [["Nb", "1a", 0, 0, 0], ["V", "2g", 0, 0, 0.334], ["Co", "1c", 0.5, 0.5, 0], ["Co", "2e", 0, 0.5, 0.5], ["Co", "2h", 0.5, 0.5, 0.3381], ["Co", "4i", 0, 0.5, 0.1763]], "relaxed_in": "r²SCAN", "starting_structure": "a calculated one from the Alexandria database"}, "ground_state": {"method": "r²SCAN", "program": "dft", "energy_above_hull_meV_per_atom": 48, "magnetic_order": "ferrimagnetic"}, "notes_on_the_results": {"notes": ["In the calculated order, spins are opposed in all of the Co4–V pairs at 2.44 Å and in none of the Co2–Co3 pairs at 2.47 Å. An element's sites are numbered as they come in the structure. The real crystal's pattern can be another.", "Spin–orbit coupling is added to the collinear state by second variation. In r²SCAN the spin moments within atomic spheres are Nb −0.33, V −1.10, Co1 0.77, Co2 1.22, Co3 1.36, Co4 0.89 μB. The magnetic atoms are taken to be those of V, Co1, Co2, Co3 and Co4.", "The spins lie in the plane at right angles to c. Along c they cost 0.0346 meV per magnetic atom more, so K = −0.45 MJ/m³, to within about 0.01 from the k-points and how they are summed.", "In meV per magnetic atom, the energy along a less that along c is made of −0.0347 from spin–orbit coupling in second variation with smearing, −0.0015 from removing the smearing and +0.0016 from the dipolar fields between the atoms (without a sample's shape). Half the change in each element's spin–orbit energy is Nb −0.0019, V −0.0014, Co −0.0310. That splits what two elements cause together equally between them, and would add up to the first part if second order were exact.", "Orbital moments are means over a site's atoms, projected on orthogonalised (Löwdin) atomic orbitals, in second variation, and positive where parallel to the atom's spin.", "As a magnet it has no easy axis, and so no magnetic hardness.", "The dipolar part is summed over the spin density of the run without spin–orbit coupling. It leaves out each atom's field on itself, taking an atom to be all the points that lie nearest to it.", "In its projected form, r²SCAN sees the spin density only along the direction that is being tested, so a tilt of the spins away from that direction has no exchange field. Symmetry lets the spins cant when they lie along some of these directions. The projected form leaves out the energy of that canting, which can exceed the whole anisotropy, and reverse its sign.", "The finest k-mesh has 2,304 points. The directions' energies are summed on it by tetrahedra, which have no smearing but converge more slowly with the k-mesh. The density, the spin and orbital moments and the elements' shares have a Gaussian smearing of 0.1 eV. The PAW data and the cutoff, of 561 eV, are the defaults of the DFT code."]}, "run_times": {"this_property": ["r²SCAN single point (12 atoms, 288 k-points, spin-polarised): 39 s on 4 vCPUs (Intel Xeon).", "NumPy and SciPy, dipolar sum over the spin density: 9 s on 4 vCPUs (Intel Xeon).", "r²SCAN single point with force-theorem magnetic anisotropy, continued from the converged state (12 atoms, 288 k-points, 2,304-point k-mesh for the non-self-consistent bands, spin-polarised): 6.1 min on 4 vCPUs (Intel Xeon).", "Together these used 28 vCPU-minutes."]}}